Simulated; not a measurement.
{"formula": "Tb2Sn2O7", "space_group": "Fd-3m", "property": "surface energy and band edges", "of": {"face": "(3 1 1)", "terminations": ["half a plane of O, with 2 Tb (out of Tb3Sn) at 0.27 Å, 2 O at 0.55 Å, O at 1.02 Å and O at 1.45 Å beneath it as cut", "2 O, with TbSn (out of Tb3Sn) at 1.06 Å, half a plane of O at 1.33 Å and O at 1.81 Å beneath it as cut"]}, "method": {"name": "r²SCAN on a slab", "program": "our DFT code"}, "notes": ["The cut isn't flat, but goes round some atoms.", "The cut breaks 15.6 Tb–O (2.26 to 2.50 Å) and 7.8 Sn–O (2.05 Å) bonds per nm², for the two new faces together.", "The slab's two sides differ, so its energy and stress are their means, and any pair of numbers is in the order of the terminations.", "The slab is bare and stoichiometric. A learned potential (PET-OMat) chose its cut.", "The values leave out spin–orbit coupling.", "The remaining notes are on the crystal's structure and ground state.", "Tb is calculated as trivalent, with its 4f electrons held in the core, so their moment and levels are left out. Its PAW file is pslibrary's, regenerated with an added f projector that was set by agreement with VASP.", "Tb's filled 4f level can really lie above the anions' bands, and narrow the gap greatly.", "The gap in r²SCAN is usually too narrow, unless a real 4f level lies inside it.", "The ground state's values with spin–orbit coupling are our DFT code's without it, plus the changes that VASP finds in r²SCAN, since our DFT code can't add it with our PAW files that hold 4f electrons in the core."], "caution": "Some of these results are doubtful; see the notes after them.", "structure": {"origin_choice": 2, "cell": {"a": 10.417}, "sites": [["Tb", "16c", 0, 0, 0], ["Sn", "16d", 0.5, 0.5, 0.5], ["O", "8a", 0.125, 0.125, 0.125], ["O", "48f", 0.4128, 0.125, 0.125]], "relaxed_in": "r²SCAN", "starting_structure": "a calculated one from the Materials Project", "slab": {"atoms": 132, "thickness_A": 18.8, "surface_cell": {"a": 7.37, "b": 12.76, "gamma": 106.8}}}, "values": {"mean_surface_energy_J_per_m2": null, "ionisation_energy_eV": null, "electron_affinity_eV": null}, "ground_state": {"method": "r²SCAN", "program": "our DFT code", "energy_above_hull_meV_per_atom": 0, "magnetic_order_without_4f_moments": "none"}, "notes_on_the_results": {"notes": ["As cut, the slab has an electric field inside, from a polar cut or from charge that passes between its sides, and it wasn't relaxed. Another termination of this face needn't have one. Such a field tilts a slab's levels, and makes its energy depend on its thickness. So its figures are unreliable, and none is given as a value."], "on_the_method": {"known_error": "None applies, since it gives no value."}}, "run_times": {"this_property": ["The learned potential PET-OMat, first guess at the structure, which DFT may not use (22 atoms): 12 s on 4 vCPUs (AMD EPYC).", "The learned potential PET-OMat, screening and relaxations of candidate slabs, 6 runs: from 64 s (at most 128 atoms, 1 face) to 4.2 min (at most 128 atoms, 7 faces) on 16 vCPUs, summing to 15 min.", "Our DFT code, r²SCAN single point, 25 runs: from 17 s (66 atoms, 6 k-points, cell with vacuum) to 25 min (176 atoms, 32 k-points, cell with vacuum) on 16 vCPUs, summing to 2.0 h.", "Our DFT code, r²SCAN single point, 4 runs: from 11 s (22 atoms, 36 k-points) to 24 s (44 atoms, 24 k-points) on 4 vCPUs (AMD EPYC), summing to 72 s.", "Our DFT code, r²SCAN single point, 2 runs (22 atoms): 19 s (42 k-points) and 7.2 min (896 k-points) on 4 vCPUs (Intel Xeon).", "Our DFT code, r²SCAN relaxation in a fixed cell, 3 runs (cell with vacuum): from 41 s (66 atoms, 6 k-points, 5 steps) to 2.3 min (110 atoms, 20 k-points, 7 steps) on 16 vCPUs (AMD EPYC), summing to 3.9 min.", "Our DFT code, HSE06 single point, 2 runs: 18 s (22 atoms, 16 k-points) and 2.0 h (66 atoms, 6 k-points, cell with vacuum) on 16 vCPUs (AMD EPYC).", "Our DFT code, r²SCAN single point with band energies, 2 runs (22 atoms, bands at 1 k-point): 6 s (16 k-points) and 6 s (3×3×3 k-mesh) on 4 vCPUs (AMD EPYC).", "Together these used 71 vCPU-hours.", "These runs were for 8 cuts of its faces together."]}}